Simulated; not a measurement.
{"formula": "SrCuN", "space_group": "P4_2/mmc", "property": "relaxed structure and formation energy", "method": {"name": "r²SCAN", "program": "dft", "known_error": "On compounds other than oxides and halides in our tests, it missed measured formation enthalpies by 0.06 eV per atom and volumes by 1.6% on average. Its competing phases and elements may have used any of our builds. Put on one zero, their energies agreed within 0.13 meV per atom in nine of ten, but about one magnetic run in fifty ended in another state."}, "notes": ["A learned potential took the relaxation's first steps, and DFT finished it. No distortion of lower symmetry was looked for, except any that an order of spins or orbitals brings, so the crystal may be unstable against one.", "The hull is built from a list of measured and predicted phases of these elements, in the same method. Most of those were relaxed by a learned potential and then loosely by DFT, which in a few left the potential's cell as it was.", "In our tests the cohesive energies of 22 transition metals missed by 0.4 eV per atom on average, and a compound carries its elements' errors in proportion.", "The formation energy is relative to fcc Sr (ferromagnetic in r²SCAN, unlike the real metal; the moments lower that metal by about 8 meV per Sr atom), fcc Cu and N₂ molecules."], "caution": "Some of these results are doubtful; see the notes after them.", "values": {"formation_energy_eV_per_atom": -0.522, "energy_above_hull_meV_per_atom": 28, "cohesive_energy_eV_per_atom": 4.01, "band_gap_eV": 0.0, "states_at_fermi_level_per_eV_per_atom": 0.02, "unenhanced_sommerfeld_coefficient_mJ_per_K2_per_mol_of_atoms": 0.05, "density_g_per_cm3": 5.28, "volume_Å3_per_atom": 17.31, "magnetic_order": "none", "dimensions_of_bonding": 3, "is_polar": false, "nearest_neighbours_Å": {"Cu–N": 1.87, "Sr–N": 2.64}, "neighbours": {"Sr": "4 N at 2.64 Å and 8 Cu at 3.23 Å [SrN₄ tetrahedron, angles 90 to 120°]", "Cu": "2 N at 1.87 Å (180° apart) and 8 Sr at 3.23 Å", "N": "2 Cu at 1.87 Å (180° apart) and 4 Sr at 2.64 Å [NCu₂Sr₄ octahedron]"}, "shortest_distances_of_other_pairs_Å": {"Sr–Sr": 3.73, "Cu–Cu": 3.73}, "lowest_mixture_of_other_formulas": [{"formula": "Sr6Cu3N5", "space_group": "P4_2mc", "share_of_atoms": 0.667, "formation_energy_eV_per_atom": -0.617, "structure_is_from": "the Materials Project"}, {"formula": "Cu", "share_of_atoms": 0.191}, {"formula": "SrN2", "space_group": "I4/mmm", "share_of_atoms": 0.143, "formation_energy_eV_per_atom": -0.654, "structure_is_from": "the Materials Project"}], "energy_above_that_mixture_meV_per_atom": -17}, "measured": ["Measured on SrCuN (Pnma): volume 17.92 Å³/atom (diffraction)."], "structure": {"cell": {"a": 3.732, "c": 7.459}, "sites": [["Sr", "2e", 0, 0, 0.25], ["Cu", "2b", 0.5, 0.5, 0], ["N", "2c", 0, 0.5, 0]], "relaxed_in": "r²SCAN", "before_relaxation": {"source": "a calculated one from the Alexandria database", "space_group": "P4_2/mmc", "cell": {"a": 3.766, "c": 7.473}, "sites": [["Sr", "2e", 0, 0, 0.25], ["Cu", "2b", 0.5, 0.5, 0], ["N", "2c", 0, 0.5, 0]]}}, "notes_on_the_results": {"notes": ["The states at the Fermi level are averaged over about 0.1 eV. Its bands overlap so little that this average may be what gives it most of them, so they and the Sommerfeld coefficient are only rough.", "Through its 4 N, Sr shares edges with 2 Sr, and corners with 8 Sr (Sr–N–Sr 90 to 180°). That count leaves out Cu.", "The crystal lies 28 meV per atom above another structure of this formula, a measured one (COD 1005038) in space group Pnma. That structure has a formation energy of −0.550 eV per atom and 17.8 Å³ per atom, and is listed with 36 atoms in its primitive cell. On its own mesh of k-points, that structure's gap is 0.4 eV in r²SCAN (a full calculation, which looks between those k-points, may find it up to 1 eV narrower, or closed).", "No moments survive from a start with parallel spins.", "Any gap is under 0.05 eV, as the valence and conduction bands touch or nearly do. They are at most 0.01 eV apart.", "Its bands, in r²SCAN, touch or overlap only slightly, and that functional can close a real gap."]}, "run_times": {"relaxation_and_ground_state": ["The learned potential PET-MAD, first guess at the structure, which DFT may not use (6 atoms): 16 s on 4 vCPUs (Intel Xeon).", "r²SCAN single point, 5 runs (6 atoms): from 5 s (384 k-points) to 15 s (128 k-points, spin-polarised, light settings) on 4 vCPUs (Intel Xeon), summing to 47 s.", "r²SCAN relaxation (6 atoms, 192 k-points, 4 steps): 9 s on 4 vCPUs (Intel Xeon).", "r²SCAN single point with band energies, 4 runs (6 atoms, 216 k-points): from 6 s (bands at 12 k-points) to 25 s (bands at 122 k-points) on 4 vCPUs (Intel Xeon), summing to 47 s.", "r²SCAN single point with band energies (6 atoms, 216 k-points, bands at 621 k-points): 10 s on 16 vCPUs (Intel Xeon).", "Together these used 11 vCPU-minutes."]}}